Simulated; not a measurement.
{"molecule": "Ir(N2)", "what": "How (dinitrogen)iridium ionises, takes up an electron and breaks into ions, in the gas", "formula": "IrN2", "ligands": {"N2": "dinitrogen"}, "about": "Each species is calculated as one molecule in vacuum, in its lowest form found. Molecules are chosen to fill series, and some have never been made.", "series": ["The ions of M(N2), in the gas", "The ions of IrL (L neutral), in the gas", "Ions by the loss of N2 from M(N2), in the gas", "Ions by the loss of L from IrL (L neutral), in the gas"], "method": {"program": "PySCF 2.15.1, with density fitting. Our own code converges most of its orbitals, by direct minimisation, moves the atoms, and does some of its sums in a faster order.", "structures": "Relaxed in ωB97X-D3(BJ) and def2-TZVP (def2-SVP on C and H past 12 atoms), with core potentials beyond Kr, and with diffuse s and p functions for an anion. Differences of its forces gave the harmonic vibrations. Hirshfeld's charges and spins rest on spherical, spin-restricted Hartree–Fock atoms in their ground configurations, with fractional fillings.", "search": "A neutral's shapes, conformers and spins were searched with the learned potential OrbMol-v2, and then with DFT. Each ion was relaxed in its likely spins, first in def2-SVP, from the neutral's structure, from forms that the potential proposed and, with up to 8 atoms, from stretched and bent ones. It's the lowest form that any start reached, even if its bonds changed. Other isomers weren't searched for, and may lie lower.", "energies": "Differences of single points on those structures, with all electrons and scalar relativity (X2C), in x2c-TZVPPall with diffuse s, p and d functions (on H, x2c-TZVPall with a diffuse s). Each electronic state is the lowest found in ωB97X-D3(BJ), and the other methods start from it. Open shells are unrestricted, and so is a singlet where that was found to lower it. The main method is ωB97M-V, whose VV10 term is added after convergence, and B2GP-PLYP is a double hybrid. Each species has the spin that is lowest in ωB97M-V, unless all three other functionals put another lower. PBE0, and r²SCAN more so, tend to spread a hole or an extra electron too widely, which makes such ions too stable. An anion counts only if it holds its electron, in ωB97M-V and at its own structure, since the energy of one that doesn't depends on the basis.", "CCSD(T)": "On BHandHLYP's determinant of the same state, in x2c-QZVPPall with diffuse s to f functions (on H, x2c-TZVPPall with diffuse s and p). The empty orbitals are cut to the natural ones with fillings over about 10⁻⁴, and MP2 adds the rest. The valence is correlated, with the outer core of groups 1 to 12 and the filled d shell of groups 13 and 14. It isn't extrapolated to a complete basis.", "shared_terms": "Every method's value includes the same spin–orbit shift, from two-component X2C with Boettger's screening, in a split-valence basis, with 30% exact and 70% non-collinear Slater exchange, whose spin part is scaled where a transition metal's spin would otherwise change. In tests that scaling itself lowered a state by up to 0.14 eV (2% of an ionisation energy), and which states had it isn't recorded. The shift can also miss much of a degenerate level's lowering, which matters most in small radicals of heavy metals. Adiabatic values and thresholds are for 0 K, with the same unscaled zero-point energies. Vertical ones have none. An affinity is positive where the anion lies below the neutral.", "neutrals_whose_search_was_refined_in_PBE0-D3(BJ)_in_dft": ["N2"]}, "checks_against_measurements": ["On 24 measured vertical ionisation energies of transition metals' compounds (d⁰ and d¹⁰ halides and oxides, metallocenes and two carbonyls), ωB97M-V is off by a mean of 0.22 eV (2.3%), which passes the limit of 5% that was set beforehand, as do its trends. It had no case like this one, so this counts as unchecked.", "On 23 measured adiabatic ionisation energies of transition metals' compounds (small oxides, carbonyls, Cp compounds and three monofluorides), ωB97M-V is off by a mean of 0.22 eV (2.9%), which passes the limit of 5% that was set beforehand, as do its trends. It had no case like this one, so this counts as unchecked.", "On 36 measured adiabatic electron affinities of transition metals' compounds (mostly oxides and carbonyls, with only two halides), ωB97M-V is off by a mean of 0.20 eV (9.8%), which passes the limit of 12% that was set beforehand, as do its trends. It had no case like this one, so this counts as unchecked.", "On 14 measured vertical detachment energies (two thirds of them of metal halides' closed-shell anions), ωB97M-V is off by a mean of 0.13 eV (2.7%), but that is too few to judge. It gave no value for 1 more. Its mean signed error is -2.0%, and its largest is 0.22 eV. Its differences between related molecules are 17% off, and 5 of the 5 that are clearly not zero have the right sign. The other methods' mean errors are PBE0-D3(BJ) 11.1% on 14, r²SCAN-D4 15.0% on 14, B2GP-PLYP-D3(BJ) 5.4% on 14, CCSD(T) 1.2% on 14.", "On 16 measured thresholds of dissociative ionisation (of halomethanes, three hydrides and three carbonyls), ωB97M-V is off by a mean of 0.25 eV (2.1%), which passes the limit of 3% that was set beforehand, as do its trends. It had no case like this one, so this counts as unchecked.", "Vertical affinities and the other thresholds have no check of their own."], "check_of_the_search": "120 of these molecules, of up to 25 atoms, were drawn at random and calculated again from other starts, with twice the search. Of 63 main-group ones, 59 kept their ionisation energies and adiabatic affinity within 0.05 eV (about 0.5% of an ionisation energy), and in 1 a value changed by over 0.2 eV or only one search found the ion. Of 57 with a transition metal, 54 kept their ionisation energies and adiabatic affinity within 0.05 eV (about 0.5% of an ionisation energy), and in none a value changed by over 0.2 eV or only one search found the ion.", "check_in_a_second_code": "Psi4 1.11 repeated ωB97M-V's single points for 56 small molecules drawn at random, from its own first guess and with no search for the electronic state. Of 99 adiabatic ionisation energies and affinities, 88 agree within 0.02 eV (about 0.2% of an ionisation energy, or 1% of an affinity), and 9 differ by over 0.1 eV. In 8 of those Psi4's total energies are the higher, as they would be if it stopped in a higher state. The median difference is 0.3 meV. ", "doubts": ["Some of these results are doubtful; see the notes after them."], "ionisation": {"vertical_ionisation_energy": {"eV": {"ωB97M-V": 8.14, "PBE0-D3(BJ)": 8.27, "r²SCAN-D4": 8.45, "B2GP-PLYP-D3(BJ)": 8.4, "CCSD(T)": 8.35}, "agreement": "They agree on its sign, and span 0.31 eV (4% of ωB97M-V's).", "of_which_eV": {"spin–orbit": -0.04}}, "adiabatic_ionisation_energy": {"eV": {"ωB97M-V": 8.02, "PBE0-D3(BJ)": 8.28, "r²SCAN-D4": 8.54, "B2GP-PLYP-D3(BJ)": 8.38, "CCSD(T)": 8.3}, "agreement": "They agree on its sign, and span 0.52 eV (6% of ωB97M-V's).", "of_which_eV": {"zero-point": -0.01, "spin–orbit": -0.03}}, "the_ion's_relaxation_from_the_neutral's_structure_in_ωB97M-V_eV": -0.11, "the_orbital_that_is_emptied_in_ωB97M-V": {"percent_on": {"Ir 6s": 51, "Ir 5d": 47}, "rms_radius_Å": 1.5, "without_that_electron_it_is_a": "triplet"}}, "attachment": {"vertical_electron_affinity": {"eV": {"ωB97M-V": 0.72, "PBE0-D3(BJ)": 1.04, "r²SCAN-D4": 1.2, "B2GP-PLYP-D3(BJ)": 1.15, "CCSD(T)": 1.23}, "agreement": "They agree on its sign, and span 0.51 eV (71% of ωB97M-V's).", "of_which_eV": {"spin–orbit": -0.25}}, "adiabatic_electron_affinity": {"eV": {"ωB97M-V": 0.75, "PBE0-D3(BJ)": 1.16, "r²SCAN-D4": 1.35, "B2GP-PLYP-D3(BJ)": 1.46, "CCSD(T)": 1.38}, "agreement": "They agree on its sign, and span 0.71 eV (95% of ωB97M-V's).", "of_which_eV": {"zero-point": 0.0, "spin–orbit": -0.32}}, "anion's_vertical_detachment_energy": {"eV": {"ωB97M-V": 0.84, "PBE0-D3(BJ)": 1.16, "r²SCAN-D4": 1.28, "B2GP-PLYP-D3(BJ)": 1.42, "CCSD(T)": 1.38}, "agreement": "They agree on its sign, and span 0.58 eV (69% of ωB97M-V's).", "of_which_eV": {"spin–orbit": -0.32}}, "the_ion's_relaxation_from_the_neutral's_structure_in_ωB97M-V_eV": -0.09, "the_extra_electron's_orbital_in_the_relaxed_anion_in_ωB97M-V": {"percent_on": {"Ir 5d": 99}, "rms_radius_Å": 1.1, "without_that_electron_it_is_a": "doublet"}}, "breaking": {"a_threshold_is": "The least energy that an electron has to bring, for two parts at rest in their lowest forms. An ion can appear later than that, since no barrier or rate of breaking is calculated, and attachment happens only at the molecule's resonances, which aren't calculated either. A negative threshold means that the step gives out energy. To break a bond into neutrals or an ion pair, an electron usually has to excite the molecule first, which can take several eV more than the energy given. Only the breaks that are listed were calculated, and another, such as one within a ligand or the loss of H2 or HX, may need less.", "breaks": [{"parts": [{"species": "Ir", "name": "iridium atom", "spins": {"Ir": "quartet", "Ir⁺": "quintet", "Ir⁻": "triplet"}, "in_ωB97M-V_eV": {"adiabatic ionisation energy": 8.86, "adiabatic electron affinity": 1.39}}, {"species": "N2", "name": "nitrogen", "spins": {"N2": "singlet", "N2⁺": "doublet"}, "in_ωB97M-V_eV": {"adiabatic ionisation energy": 15.95}, "notes": ["No form of N2⁻ was found that holds its electron and lies less than 1 eV above N2, in ωB97X-D3(BJ) and without zero-point energy."]}], "thresholds": [{"bond dissociation energy at 0 K": "Ir(N2) → Ir + N2", "eV": {"ωB97M-V": 0.81, "PBE0-D3(BJ)": 1.04, "r²SCAN-D4": 1.32, "B2GP-PLYP-D3(BJ)": 1.09, "CCSD(T)": 0.92}, "agreement": "They agree on its sign, and span 0.51 eV (63% of ωB97M-V's).", "of_which_eV": {"zero-point": -0.07, "spin–orbit": -0.22}}, {"dissociative ionisation": "e⁻ + Ir(N2) → Ir⁺ + N2 + 2 e⁻", "eV": {"ωB97M-V": 9.68, "PBE0-D3(BJ)": 9.9, "r²SCAN-D4": 10.16, "B2GP-PLYP-D3(BJ)": 9.9, "CCSD(T)": 9.59}, "agreement": "They agree on its sign, and span 0.57 eV (6% of ωB97M-V's).", "of_which_eV": {"zero-point": -0.07, "spin–orbit": -0.16}, "dissociation_energy_of_Ir(N2)⁺_into_these_in_ωB97M-V_eV": 1.65}, {"dissociative ionisation": "e⁻ + Ir(N2) → Ir + N2⁺ + 2 e⁻", "eV": {"ωB97M-V": 16.77, "PBE0-D3(BJ)": 16.77, "r²SCAN-D4": 16.88, "B2GP-PLYP-D3(BJ)": 16.66, "CCSD(T)": 16.46}, "agreement": "They agree on its sign, and span 0.42 eV (3% of ωB97M-V's).", "of_which_eV": {"zero-point": -0.08, "spin–orbit": -0.22}, "dissociation_energy_of_Ir(N2)⁺_into_these_in_ωB97M-V_eV": 8.74}, {"dissociative attachment": "e⁻ + Ir(N2) → Ir⁻ + N2", "eV": {"ωB97M-V": -0.58, "PBE0-D3(BJ)": -0.37, "r²SCAN-D4": -0.27, "B2GP-PLYP-D3(BJ)": -0.41, "CCSD(T)": -0.74}, "agreement": "They agree on its sign, and span 0.47 eV (81% of ωB97M-V's).", "of_which_eV": {"zero-point": -0.07, "spin–orbit": 0.0}, "dissociation_energy_of_Ir(N2)⁻_into_these_in_ωB97M-V_eV": 0.17}, {"ion pair": "e⁻ + Ir(N2) → Ir⁻ + N2⁺ + e⁻", "eV": {"ωB97M-V": 15.37, "PBE0-D3(BJ)": 15.36, "r²SCAN-D4": 15.29, "B2GP-PLYP-D3(BJ)": 15.16, "CCSD(T)": 14.81}, "agreement": "They agree on its sign, and span 0.56 eV (4% of ωB97M-V's).", "of_which_eV": {"zero-point": -0.08, "spin–orbit": 0.0}}]}], "notes": ["In ωB97M-V the lowest dissociative ionisation here is e⁻ + Ir(N2) → Ir⁺ + N2 + 2 e⁻, at 9.68 eV. It's the lowest in the other methods too."]}, "structures": [{"species": "Ir(N2)", "spin": "doublet", "⟨S²⟩_in_ωB97M-V": 0.76, "spins_relaxed": ["doublet", "quartet"], "starts_relaxed": {"by the learned potential": 18, "by DFT": 12}, "in_ωB97X-D3(BJ)": {"parts": [{"part": "Ir", "count": 1, "Hirshfeld_charge_e": 0.01, "Hirshfeld_spin": 1.03}, {"part": "N2", "count": 1, "distances_Å": {"Ir–N": 1.835}, "Hirshfeld_charge_e": -0.01, "Hirshfeld_spin": -0.03}], "zero_point_energy_eV": 0.223, "harmonic_wavenumbers_cm⁻¹": "367 368 522 2347", "atoms_Å": "Ir 0.000 0.000 0.000; N 0.535 -1.183 1.296; N 0.859 -1.896 2.077"}}, {"species": "Ir(N2)⁺", "spin": "triplet", "⟨S²⟩_in_ωB97M-V": 2.0, "spins_relaxed": ["singlet", "triplet", "quintet"], "electronic_energies_of_other_low_spins_over_this_one_eV": {"singlet": {"ωB97M-V": 0.24, "PBE0-D3(BJ)": 0.23, "r²SCAN-D4": 0.23, "B2GP-PLYP-D3(BJ)": 0.26, "note": "This is a mixture of spins (⟨S²⟩ is 0.98 in ωB97M-V), so the pure singlet's gap may differ much. It's probably about twice as large."}}, "starts_relaxed": {"by the learned potential": 42, "by DFT": 12}, "in_ωB97X-D3(BJ)": {"parts": [{"part": "Ir", "count": 1, "Hirshfeld_charge_e": 0.76, "Hirshfeld_spin": 1.98}, {"part": "N2", "count": 1, "distances_Å": {"Ir–N": 1.951}, "Hirshfeld_charge_e": 0.24, "Hirshfeld_spin": 0.02}], "zero_point_energy_eV": 0.215, "harmonic_wavenumbers_cm⁻¹": "309 310 390 2462", "atoms_Å": "Ir 0.000 0.000 0.000; N 0.561 -1.265 1.375; N 0.876 -1.973 2.145"}}, {"species": "Ir(N2)⁻", "spin": "singlet", "⟨S²⟩_in_ωB97M-V": 0.02, "spins_relaxed": ["singlet", "triplet"], "electronic_energies_of_other_low_spins_over_this_one_eV": {"triplet": {"ωB97M-V": 0.06, "PBE0-D3(BJ)": 0.25, "r²SCAN-D4": 0.23, "B2GP-PLYP-D3(BJ)": 0.53}}, "starts_relaxed": {"by the learned potential": 18, "by DFT": 10}, "in_ωB97X-D3(BJ)": {"parts": [{"part": "Ir", "count": 1, "Hirshfeld_charge_e": -0.68}, {"part": "N2", "count": 1, "distances_Å": {"Ir–N": 1.76}, "Hirshfeld_charge_e": -0.32}], "zero_point_energy_eV": 0.219, "harmonic_wavenumbers_cm⁻¹": "426 427 557 2127", "atoms_Å": "Ir 0.000 0.000 0.000; N 0.570 -1.102 1.248; N 0.937 -1.809 2.048"}}], "notes_on_the_results": {"doubts": ["ωB97M-V is 0.63 eV from CCSD(T) for the adiabatic electron affinity (and over 0.35 eV for the vertical electron affinity, the anion's vertical detachment energy and 1 threshold), so the main value is unsure.", "CCSD(T) is unsure, since its triples move it by 0.65 eV for e⁻ + Ir(N2) → Ir⁺ + N2 + 2 e⁻.", "The spin–orbit shift, which is only rough for a transition metal's ions, is 0.32 eV for the anion's vertical detachment energy (and over 0.3 eV for the adiabatic electron affinity).", "The triplet of Ir(N2)⁻ lies too close to its singlet to be sure of its spin.", "The methods disagree on the spin of Ir⁺: the triplet is lower in ωB97M-V, by up to 0.13 eV. The relaxed Ir⁺ is taken as the quintet in every method.", "In ωB97M-V, Ir(N2)⁻ at the neutral's structure is a mixture of spins (⟨S²⟩ is 0.28, against 0.00 for a pure singlet), and no energy is corrected for that."]}, "run_times": ["search over shapes, conformers and spins, with the learned potential OrbMol-v2 (3 atoms): 24 s on 4 vCPUs (AMD EPYC).", "ωB97X-D3(BJ) relaxations of a neutral species, with its vibrations, and its single points in four functionals and with spin–orbit coupling, and its ions at that structure, its Hartree–Fock orbitals and its dipole in small fields, in PySCF, 3 runs (1 to 3 atoms): 27 to 657 s each on 4 vCPUs (AMD EPYC).", "CCSD(T) in a quadruple-zeta basis, in PySCF, 6 runs (3 atoms): 104 to 196 s each on 8 vCPUs (AMD EPYC, Intel Xeon).", "search over the ions' shapes, conformers and spins, with the learned potential OrbMol-v2 (3 atoms): 32 s on 4 vCPUs (AMD EPYC).", "ωB97X-D3(BJ) relaxations of a cation, with its vibrations, and its single points in four functionals and with spin–orbit coupling, in PySCF, 3 runs (1 to 3 atoms): 27 to 384 s each on 4 vCPUs (AMD EPYC).", "ωB97X-D3(BJ) relaxations of an anion, with its vibrations, and its single points in four functionals and with spin–orbit coupling, in PySCF, 2 runs (1 to 3 atoms): 156 to 422 s each on 4 vCPUs (Intel Xeon).", "CCSD(T) in a quadruple-zeta basis, in PySCF, 5 runs (1 to 2 atoms): 12 to 87 s each on 4 vCPUs (AMD EPYC).", "ωB97X-D3(BJ) relaxations of an anion, in PySCF (2 atoms): 14 s on 4 vCPUs (AMD EPYC).", "a repeat of two charges' ωB97M-V single points, for the orbital between them, in PySCF, 2 runs (3 atoms): 34 to 43 s each on 4 vCPUs (AMD EPYC)."]}